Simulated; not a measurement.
{"title": "Co-reactant's ligand exchange, on hydroxylated monoclinic ZrO₂(-111), with 4.5 bridging OH per nm²: first ZrCp(NMe₂)₃ binds at O–H and loses NMe₂ as HNMe₂; and in this step H₂O replaces the grafted group's NMe₂ with OH, releasing HNMe₂", "sort": "co-reactant's ligand exchange", "process": "Steps of this sort occur in a co-reactant's half-cycle of atomic layer deposition. These molecules and this surface are one of many combinations that were calculated for comparison, and need not be a working process.", "equation": "O–Zr(C₅H₅)(NMe₂)₂* + H₂O → O–Zr(C₅H₅)(NMe₂)(OH)* + HNMe₂", "notation": "A star marks what is bound to the surface. The atoms before a grafted atom count the surface's hydrogens that its ligands have taken, and it may be bonded to more. Cp is cyclopentadienyl and NMe₂ is dimethylamido.", "surface": "hydroxylated monoclinic ZrO₂(-111), with 4.5 bridging OH per nm², carrying the product of O–H* + ZrCp(NMe₂)₃ → O–Zr(C₅H₅)(NMe₂)₂* + HNMe₂. Its Zr atom is bonded to two O of the face's own", "molecules": ["ZrCp(NMe₂)₃, (cyclopentadienyl)tris(dimethylamido)zirconium", "H₂O, water", "HNMe₂, dimethylamine"], "series": [{"series": "on several surfaces: first ZrCp(NMe₂)₃ binds at X–H and loses NMe₂ as HNMe₂; and in this step H₂O replaces the grafted group's NMe₂ with OH, releasing HNMe₂", "what_changes": "the surface", "here": "hydroxylated monoclinic ZrO₂(-111), with 4.5 bridging OH per nm²"}, {"series": "on hydroxylated monoclinic ZrO₂(-111), with 4.5 bridging OH per nm²: first a precursor of Zr binds at O–H and loses NMe₂ as HNMe₂; and in this step H₂O replaces the grafted group's NMe₂ with OH, releasing HNMe₂", "what_changes": "the rest of the precursor", "here": "ZrCp(NMe₂)₃"}, {"series": "on hydroxylated monoclinic ZrO₂(-111), with 4.5 bridging OH per nm²: H₂O replaces one NMe₂ of grafted ZrCp(NMe₂)₃", "what_changes": "the number of ligands lost to the surface before", "here": 1}], "method": {"slab": "The slab was cut from the bulk crystal, with 3 trilayers, of which the lowest is held. Water was split on it, at places that were sought with the learned potential PET-MAD and ranked in r²SCAN+rVV10. Its back has the same ending, which is held too. The cell has r²SCAN+rVV10's own lattice constants. Every OH bridges two Zr, whereas half of those on the like face of HfO₂ are terminal, so the two differ in their sites as well as their cation. For this record DFT relaxed all but the 45 held atoms of the slab's 154 (Zr₃₇C₉H₂₈N₂O₇₈), in a periodic cell of 11.97 by 12.18 Å at 114° (1.33 nm²) that is 30 Å high.", "dft": "Plane-wave PAW DFT in our DFT code, with a cutoff of 540 eV (around which the plane waves fade out), the Γ point alone, Gaussian smearing of 0.01 eV and a dipole correction. Each gas is one molecule in a box, at the same cutoff. Structures were converged on r²SCAN+rVV10's own forces, to 0.03 eV/Å unless a doubt says otherwise, by our optimiser, in which a learned potential only chooses the next point. Each energy is then a single point with a search for lower electronic states, magnetic ones included. The values in HSE06-D3(BJ), rev-vdW-DF2, RPBE and ωB97M-V are such single points on r²SCAN+rVV10's structures, and not those methods' own minima or saddles. RPBE has no dispersion term, so can put a state that dispersion binds, as it does a large adsorbed molecule, far too high.", "search": "Paths were searched with the potential PET-MAD (PET-MAD-S 1.6, learned from r²SCAN without spin), with D3(BJ) added. From 5 choices of reacting atoms it relaxed 206 poses with the bonds half made, tried to climb from 28 of them to saddles, and drove the bonds from 20 other starts, and found 33 paths, repeats included. The choices were of these sorts: at the grafted Zr, with the molecule's hydrogen going straight to the NMe₂; at the grafted Zr, with the molecule's proton passed on by an OH bonded to two Zr. A second learned potential made 137 further searches for saddles and relaxed 200 poses of the adsorbed gas. The path that is given began as the second potential's proposal. 8 of the lowest paths were then tried in DFT. The record gives one that runs downhill from the gas if there is one, and otherwise the lowest, preferring those without side reactions. Each saddle has a negative curvature in DFT, and was followed down on both sides. A lower path, or another reaction altogether, may exist. Any barrier between the gas and the path's start wasn't searched for in DFT.", "zero_point_terms": "They are harmonic, from the vibrations of 14 atoms at and around the reacting bonds, with all the others held. Each is for r²SCAN+rVV10's own states, and needn't suit a method whose value is between others.", "warnings": "The optimiser's points go through the program's interface for dynamics, which can warn of a trajectory's energy whenever the search jumps to an unrelated structure. A real change of electronic state at a given structure shows against its single point, and is then listed as a doubt."}, "known_errors": ["This sort of step missed our check against measurements. Against 4 measured apparent activation energies, of silanes with silica's OH and of water with Al–CH₃, with zero-point terms added, r²SCAN+rVV10 was off by 0.27 eV on average (31% of their mean size), and too low in 2. On the same structures the error was 0.26 eV (30%) in HSE06-D3(BJ), 0.28 eV (33%) in rev-vdW-DF2, 0.48 eV (56%) in RPBE. Of 5 differences over 0.3 eV between those cases, r²SCAN+rVV10 had the right sign in 3, and was off by 0.45 eV (55%) on average. One reference was measured in supercritical CO₂, and one is our slope through two measured rates. No barrier of a metal precursor, or on a nitride, was checked. As a rough test of energies, one molecule's ligand exchanges in r²SCAN+rVV10 released this share of a whole cycle's measured heat, which includes the film's condensation: 72% for Al₂O₃.", "In 97 random steps of this kind, searched with one potential, a second search with twice the tries found a path more than 0.1 eV lower, or one with no barrier, in 16, where barriers averaged 0.9 eV. Three slower ones hadn't ended, and neither search can find a mechanism that wasn't among its routes.", "On our structures, mostly of non-metals, VASP's single points repeated 133 of r²SCAN+rVV10's barriers to 0.008 eV on average (1% of their mean size), and 159 reaction energies to 0.012 eV (1%). A finer k-mesh moved such values by under 0.01 eV on average (under 1%), and by 0.17 eV at most.", "Energies are electronic ones, extrapolated to no smearing, with no zero-point, thermal or entropy terms and no spin–orbit coupling. They hold for this slab and coverage, and the slab's size wasn't varied for this case."], "doubts": ["Some of these results are doubtful; see the notes after them."], "reacting_bonds": {"site_and_mechanism": "at the grafted Zr, with the molecule's hydrogen going straight to the NMe₂", "bonds_to_form": ["H156–N147", "Zr126–O155"], "bonds_to_break": ["O155–H156"], "bonds_free_to_break_or_stay": ["Zr103–N147", "Zr126–N147"]}, "outcome": "One saddle was found on the path.", "values": [{"quantity": "barrier", "definition": "The energy of the saddle less that of the adsorbed complex. The path itself starts 1.00 eV above the latter, and no barrier between those two was calculated.", "eV": {"r²SCAN+rVV10": 1.67, "HSE06-D3(BJ)": 1.81, "rev-vdW-DF2": 1.62, "RPBE": 1.6, "ωB97M-V": 1.79}, "agreement": "The slab's 4 methods with dispersion span 0.19 eV, or 11% of r²SCAN+rVV10's value.", "zero_point_term_to_add_eV": {"r²SCAN+rVV10": -0.06}}, {"quantity": "saddle's energy from the gas", "definition": "The energy of the saddle less that of the reactants apart. It's negative where the saddle lies below the gas's level.", "eV": {"r²SCAN+rVV10": 0.49, "HSE06-D3(BJ)": 0.66, "rev-vdW-DF2": 0.59, "RPBE": 1.14, "ωB97M-V": 0.65}, "agreement": "The slab's 4 methods with dispersion agree on the sign, and span 0.17 eV, or 35% of r²SCAN+rVV10's value. RPBE, without dispersion, has the same sign as r²SCAN+rVV10.", "zero_point_term_to_add_eV": {"r²SCAN+rVV10": 0.05}}, {"quantity": "reverse barrier", "definition": "The energy of the saddle less that of the path's end.", "eV": {"r²SCAN+rVV10": 0.81, "HSE06-D3(BJ)": 0.81, "rev-vdW-DF2": 0.82, "RPBE": 1.0, "ωB97M-V": 0.87}, "agreement": "The slab's 4 methods with dispersion span 0.06 eV, or 7% of r²SCAN+rVV10's value.", "zero_point_term_to_add_eV": {"r²SCAN+rVV10": -0.1}}, {"quantity": "adsorption energy", "definition": "The energy of the adsorbed complex less that of the reactants apart. It's negative where the gas binds. The value includes a change of the surface's own, in which Zr105–O118 parted. Only places near the reacting sites were searched.", "eV": {"r²SCAN+rVV10": -1.18, "HSE06-D3(BJ)": -1.15, "rev-vdW-DF2": -1.04, "RPBE": -0.46, "ωB97M-V": -1.14}, "agreement": "The slab's 4 methods with dispersion agree on the sign, and span 0.14 eV, or 12% of r²SCAN+rVV10's value. RPBE, without dispersion, has the same sign as r²SCAN+rVV10.", "zero_point_term_to_add_eV": {"r²SCAN+rVV10": 0.11}}, {"quantity": "reaction energy", "definition": "The energy of the products apart less that of the reactants apart. It's negative where the step releases energy. The surface after was relaxed from this path's end, and may not be in its lowest form.", "eV": {"r²SCAN+rVV10": -1.08, "HSE06-D3(BJ)": -1.01, "rev-vdW-DF2": -1.05, "RPBE": -1.66, "ωB97M-V": -1.05}, "agreement": "The slab's 4 methods with dispersion agree on the sign, and span 0.07 eV, or 6% of r²SCAN+rVV10's value. RPBE, without dispersion, has the same sign as r²SCAN+rVV10.", "zero_point_term_to_add_eV": {"r²SCAN+rVV10": 0.05}}, {"quantity": "reaction energy before anything leaves", "definition": "The energy of the path's end less that of the reactants apart.", "eV": {"r²SCAN+rVV10": -0.31, "HSE06-D3(BJ)": -0.15, "rev-vdW-DF2": -0.23, "RPBE": 0.14, "ωB97M-V": -0.22}, "agreement": "The slab's 4 methods with dispersion agree on the sign, and span 0.16 eV, or 52% of r²SCAN+rVV10's value. RPBE, without dispersion, has the opposite sign to r²SCAN+rVV10.", "zero_point_term_to_add_eV": {"r²SCAN+rVV10": 0.14}}, {"quantity": "desorption energy of what leaves", "definition": "The energy of the products apart less that of the path's end. It includes the surface's relaxation afterwards, and no barrier to it was searched for.", "eV": {"r²SCAN+rVV10": -0.77, "HSE06-D3(BJ)": -0.85, "rev-vdW-DF2": -0.82, "RPBE": -1.8, "ωB97M-V": -0.82}, "agreement": "The slab's 4 methods with dispersion agree on the sign, and span 0.08 eV, or 10% of r²SCAN+rVV10's value. RPBE, without dispersion, has the same sign as r²SCAN+rVV10.", "zero_point_term_to_add_eV": {"r²SCAN+rVV10": -0.09}}], "rate_constants": {"about": "log₁₀ of rates in s⁻¹ over one saddle at one site, by harmonic transition-state theory. Each takes its method's energies, and r²SCAN+rVV10's quantum vibrations of the atoms that the zero-point terms cover, with those under 50 cm⁻¹ raised to that. The spread is that of the methods with dispersion. It isn't the whole error, since tunnelling, other paths, anharmonic motion and the other atoms' entropy are left out. None is given where a barrier is too low for the theory, or from a molecule that the method binds by under 3kT. They haven't been checked against measurements, and aren't rates of growth or etching.", "tables": [{"of": "From the gas over the saddle. It's for a free site and an ideal gas at 1 Torr, and holds while adsorbed molecules mostly desorb again. None is given where they would mostly fill the site.", "rates": [{"celsius": 200, "log10_per_second": {"r²SCAN+rVV10": null, "HSE06-D3(BJ)": null, "rev-vdW-DF2": -4.8, "RPBE": -10.7, "ωB97M-V": null}}, {"celsius": 300, "log10_per_second": {"r²SCAN+rVV10": -2.9, "HSE06-D3(BJ)": -4.3, "rev-vdW-DF2": -3.7, "RPBE": -8.6, "ωB97M-V": -4.3}, "spread_in_decades": 1.4}, {"celsius": 400, "log10_per_second": {"r²SCAN+rVV10": -2.2, "HSE06-D3(BJ)": -3.4, "rev-vdW-DF2": -2.9, "RPBE": -7.1, "ωB97M-V": -3.4}, "spread_in_decades": 1.2}]}, {"of": "From the adsorbed complex over the saddle. The molecule can desorb instead, so this doesn't rank gases by how readily they react.", "rates": [{"celsius": 100, "log10_per_second": {"r²SCAN+rVV10": -9.0, "HSE06-D3(BJ)": -11.0, "rev-vdW-DF2": -8.4, "RPBE": -8.2, "ωB97M-V": -10.7}, "spread_in_decades": 2.6}, {"celsius": 200, "log10_per_second": {"r²SCAN+rVV10": -4.4, "HSE06-D3(BJ)": -6.0, "rev-vdW-DF2": -4.0, "RPBE": -3.8, "ωB97M-V": -5.8}, "spread_in_decades": 2.0}, {"celsius": 300, "log10_per_second": {"r²SCAN+rVV10": -1.5, "HSE06-D3(BJ)": -2.7, "rev-vdW-DF2": -1.1, "RPBE": -0.9, "ωB97M-V": -2.6}, "spread_in_decades": 1.6}, {"celsius": 400, "log10_per_second": {"r²SCAN+rVV10": 0.6, "HSE06-D3(BJ)": -0.4, "rev-vdW-DF2": 1.0, "RPBE": 1.1, "ωB97M-V": -0.3}, "spread_in_decades": 1.4}]}]}, "notes": ["A separate search over sites and conformers found no product of this equation alone that lies more than 0.05 eV below this path's."], "states": {"about": "All of these are r²SCAN+rVV10's, unless a key names another method. An atom's number is its place in the cell, and a bonded neighbour is any atom within about 1.3 times the sum of the covalent radii, which at a saddle can be a mere contact. Energies count from the surface before the step, with any arriving gas far away. An imaginary wavenumber is from DFT's curvature along a direction that the optimiser's model gave, so its size is a lower limit. Stiff vibrations are the harmonic ones above 1300 cm⁻¹, of the atoms around the reacting bonds alone. A slab's gap and edges are those of the whole thin slab at its k-points, surface states and underside included, so they aren't the material's own. Where a molecule has no bound empty level, its LUMO is a state of its box. The dipole is the whole cell's, and is positive where its positive end is on top.", "in_order": [{"state": "the surface before the step", "is": "a minimum", "lengths_Å": {"Zr103–N147": 2.48, "Zr126–N147": 2.27}, "bonded_neighbours_Å": {"Zr103": "O82 2.08, O111 2.14, O114 2.14, O107 2.21, O86 2.21, O117 2.23, N147 2.48", "Zr126": "O119 1.93, O107 2.21, N138 2.24, N147 2.27, C129 2.60, C130 2.60, C128 2.60, C131 2.61, C127 2.63, C137 2.86", "N147": "C148 1.47, C146 1.47, Zr126 2.27, Zr103 2.48"}, "bader_charges_e": {"Zr103": 2.67, "Zr126": 2.38, "N147": -1.24}, "gap_eV": {"r²SCAN+rVV10": 3.81, "HSE06-D3(BJ)": 4.78}, "band_edges_from_the_vacuum_eV": {"r²SCAN+rVV10": {"highest_filled": -5.74, "lowest_empty": -1.93}, "HSE06-D3(BJ)": {"highest_filled": -6.28, "lowest_empty": -1.5}}, "dipole_e_Å": 0.14}, {"state": "the arriving gas", "is": "a molecule of H₂O", "lengths_Å": {"O155–H156": 0.96}, "stiff_vibrations_per_cm": [1642, 3811, 3913], "bonded_neighbours_Å": {"O155": "H156 0.96, H157 0.96", "H156": "O155 0.96"}, "bader_charges_e": {"O155": -1.13, "H156": 0.57}, "homo_lumo_gap_eV": {"r²SCAN+rVV10": 7.22, "HSE06-D3(BJ)": 7.97}}, {"state": "the adsorbed complex", "is": "a minimum off the path, the lowest that was found with the gas whole, which may lie at another site", "energy_eV": -1.18, "lengths_Å": {"O155–H156": 0.97, "O155–Zr105": 2.3, "H157–O118": 1.61}, "bonded_neighbours_Å": {"Zr105": "O110 2.06, O84 2.07, O85 2.15, O108 2.19, O115 2.20, O112 2.25, O155 2.30", "O118": "H125 0.96, Zr98 2.11", "O155": "H156 0.97, H157 1.02, Zr105 2.30", "H156": "O155 0.97", "H157": "O155 1.02"}, "bader_charges_e": {"Zr105": 2.71, "O118": -1.25, "O155": -1.25, "H156": 0.6, "H157": 0.66, "sum over the atoms from the gas": 0.0}, "gap_eV": {"r²SCAN+rVV10": 3.86, "HSE06-D3(BJ)": 4.8}, "dipole_e_Å": 0.14, "other_bonds_since_the_reactants": "Zr105–O155 and Zr126–H140 formed, and Zr105–O118 parted"}, {"state": "the path's start", "is": "a minimum", "energy_eV": -0.18, "lengths_Å": {"H156–N147": 2.91, "Zr126–O155": 2.34, "O155–H156": 0.96, "Zr103–N147": 2.44, "Zr126–N147": 2.31}}, {"state": "the saddle", "is": "a saddle", "energy_eV": 0.49, "lengths_Å": {"H156–N147": 1.48, "Zr126–O155": 2.26, "O155–H156": 1.07, "Zr103–N147": 2.38, "Zr126–N147": 2.98}, "angles_deg": {"O155–H156–N147": 163, "Zr103–N147–H156": 103, "Zr126–N147–H156": 50, "H156–O155–Zr126": 80, "N147–Zr126–O155": 56}, "imaginary_wavenumber_per_cm": 231, "bonded_neighbours_Å": {"Zr103": "O82 2.11, O111 2.11, O114 2.14, O86 2.18, O107 2.23, O117 2.30, N147 2.38", "Zr126": "O119 1.97, O107 2.21, O155 2.26, N138 2.20, H156 2.33, C129 2.54, C128 2.56, C130 2.60, C127 2.62, C131 2.65", "N147": "C146 1.46, C148 1.46, Zr103 2.38", "O155": "H157 0.98, H156 1.07, Zr126 2.26", "H156": "O155 1.07, Zr126 2.33"}, "bader_charges_e": {"Zr103": 2.67, "Zr126": 2.44, "N147": -1.23, "O155": -1.27, "H156": 0.57}, "gap_eV": {"r²SCAN+rVV10": 3.26, "HSE06-D3(BJ)": 4.3}, "dipole_e_Å": 0.04}, {"state": "the path's end", "is": "a minimum", "energy_eV": -0.31, "lengths_Å": {"H156–N147": 1.03, "Zr126–O155": 2.02, "O155–H156": 1.72, "Zr103–N147": 2.6, "Zr126–N147": 3.75}, "bonded_neighbours_Å": {"Zr103": "O82 2.05, O111 2.10, O114 2.16, O86 2.19, O107 2.24, O117 2.27, N147 2.60", "Zr126": "O119 2.00, O155 2.02, O107 2.34, N138 2.20, C129 2.57, C128 2.57, C130 2.57, C131 2.59, C127 2.61", "N147": "H156 1.03, C148 1.46, C146 1.47, Zr103 2.60", "O155": "H157 0.98, Zr126 2.02", "H156": "N147 1.03"}, "bader_charges_e": {"Zr103": 2.67, "Zr126": 2.44, "N147": -1.12, "O155": -1.26, "H156": 0.45}, "gap_eV": {"r²SCAN+rVV10": 3.67, "HSE06-D3(BJ)": 4.58}, "dipole_e_Å": 0.06}, {"state": "the surface after the step", "is": "a minimum", "lengths_Å": {"Zr126–O155": 2.13}, "stiff_vibrations_per_cm": [3854], "bonded_neighbours_Å": {"Zr103": "O82 2.06, O111 2.11, O86 2.18, O155 2.19, O114 2.19, O117 2.24, O107 2.25", "Zr126": "O119 1.93, O155 2.13, O107 2.19, N138 2.21, C128 2.57, C129 2.58, C131 2.59, C130 2.59, C127 2.60", "O155": "H157 0.96, Zr126 2.13, Zr103 2.19"}, "bader_charges_e": {"Zr103": 2.71, "Zr126": 2.43, "O155": -1.28}, "gap_eV": {"r²SCAN+rVV10": 3.9, "HSE06-D3(BJ)": 4.92}, "band_edges_from_the_vacuum_eV": {"r²SCAN+rVV10": {"highest_filled": -5.78, "lowest_empty": -1.88}, "HSE06-D3(BJ)": {"highest_filled": -6.38, "lowest_empty": -1.45}}, "dipole_e_Å": 0.15, "other_bonds_since_the_reactants": "Zr103–O155 formed"}, {"state": "the leaving gas", "is": "a molecule of C₂H₇N", "lengths_Å": {"H156–N147": 1.01}, "bonded_neighbours_Å": {"N147": "H156 1.01, C148 1.45, C146 1.45", "H156": "N147 1.01"}, "bader_charges_e": {"N147": -1.03, "H156": 0.34}, "homo_lumo_gap_eV": {"r²SCAN+rVV10": 5.14, "HSE06-D3(BJ)": 5.58}}]}, "structures": {"about": "Positions in Å of the reacting groups and the atoms that hold them, with the vacuum along +z. The slab is periodic in its plane, so two bonded atoms may be printed a cell apart. The minima and saddles are r²SCAN+rVV10's.", "the path's start": "O82 -0.23 2.74 13.23; O86 -3.04 3.52 13.59; Zr103 -1.27 3.63 14.81; O107 -2.04 1.64 15.29; O111 0.20 5.20 14.84; O114 -2.32 5.48 14.99; O117 0.60 2.70 15.76; Zr126 -2.57 1.53 17.48; C146 -3.28 4.50 17.32; N147 -2.02 3.74 17.13; C148 -1.01 4.50 17.86; H149 -3.15 5.54 17.03; H150 -3.61 4.49 18.36; H151 -4.10 4.08 16.73; H152 -0.98 5.54 17.52; H153 -1.20 4.52 18.95; H154 0.00 4.10 17.72; O155 -0.26 1.60 17.84; H156 -0.04 2.18 18.58; H157 0.17 2.01 17.01", "the saddle": "O82 -0.24 2.72 13.24; O86 -3.04 3.51 13.60; Zr103 -1.25 3.65 14.84; O107 -2.08 1.64 15.38; O111 0.19 5.19 14.78; O114 -2.34 5.49 14.99; O117 0.59 2.64 15.77; Zr126 -2.72 1.26 17.46; C146 -3.03 4.60 17.47; N147 -1.72 4.05 17.14; C148 -0.74 4.96 17.74; H149 -3.12 5.64 17.14; H150 -3.21 4.60 18.56; H151 -3.85 4.04 17.00; H152 -0.82 5.97 17.31; H153 -0.90 5.07 18.82; H154 0.28 4.62 17.59; O155 -0.63 1.93 17.99; H156 -1.09 2.88 17.81; H157 -0.04 1.93 17.20", "the path's end": "O82 -0.24 2.75 13.25; O86 -3.03 3.52 13.58; Zr103 -1.23 3.63 14.82; O107 -2.12 1.66 15.37; O111 0.18 5.18 14.73; O114 -2.35 5.47 15.02; O117 0.54 2.62 15.79; Zr126 -2.82 1.12 17.54; C146 -2.70 4.71 17.71; N147 -1.32 4.54 17.25; C148 -0.54 5.73 17.57; H149 -3.12 5.62 17.29; H150 -2.75 4.76 18.80; H151 -3.33 3.89 17.37; H152 -0.93 6.61 17.04; H153 -0.60 5.98 18.64; H154 0.51 5.60 17.30; O155 -1.07 2.04 17.97; H156 -0.96 3.75 17.78; H157 -0.48 2.06 17.20"}, "notes_on_the_results": {"doubts": ["The path's start lies 1.00 eV above the adsorbed complex. No path up to it was converged, so a higher saddle may lie there. Or a much easier way may start from that complex.", "What leaves is still bonded at the path's end (Zr103–N147), yet its leaving costs little or nothing. The surface's rearrangement afterwards probably hides that cost, so the desorption energy and the largest rise may be far too low.", "In the adsorbed complex, from which the barrier counts, the gas is bonded to Zr105 and not to the reacting site. It binds there by 1.18 eV in r²SCAN+rVV10, so much of that value may be its release, and not the reaction's own barrier."]}, "run_times": ["search for the lowest product with the learned potential PET-MAD and D3(BJ), 2 runs (157 to 164 atoms): 464 to 847 s each on 16 vCPUs (AMD EPYC).", "first guesses at the step's saddles with the learned potential PET-MAD and D3(BJ), 2 runs (157 to 164 atoms): 636 to 663 s each on 16 vCPUs (AMD EPYC).", "relaxations with a learned potential, and not DFT, 3 runs (147 to 157 atoms): 28 to 90 s each on one shared H100.", "checks of the proposed structures with the learned potential PET-MAD and D3(BJ), 3 runs (157 to 164 atoms): 65 to 514 s each on 8 vCPUs (AMD EPYC).", "r²SCAN+rVV10 relaxation in our DFT code, with the learned potential PET-MAD choosing the steps, 16 runs (126 to 157 atoms): 38 to 255 s each on 16 vCPUs (AMD EPYC).", "r²SCAN+rVV10 single point in our DFT code, with a search for lower electronic states, 19 runs (126 to 157 atoms): 76 to 201 s each on 16 vCPUs (AMD EPYC).", "r²SCAN+rVV10 relaxation of a molecule in our DFT code, with the learned potential PET-MAD choosing the steps (38 atoms): 38 s on 16 vCPUs (AMD EPYC).", "r²SCAN+rVV10 single point of a molecule in our DFT code, with a search for lower electronic states (38 atoms): 39 s on 16 vCPUs (AMD EPYC).", "search for the step's paths with the learned potential PET-MAD and D3(BJ) (157 atoms): 10,772 s on 16 vCPUs (AMD EPYC).", "searches for saddles and their ends with a learned potential, and not DFT, 3 runs (157 atoms): 13 to 536 s each on one shared H100.", "turning groups about their bonds, with no energies: 3 s on 4 vCPUs (AMD EPYC).", "r²SCAN+rVV10 relaxation of a molecule in our DFT code, with the learned potential PET-MAD choosing the steps, 3 runs (3 to 10 atoms): 12 to 34 s each on 8 vCPUs (AMD EPYC).", "r²SCAN+rVV10 single point of a molecule in our DFT code, with a search for lower electronic states, 3 runs (3 to 10 atoms): 15 to 29 s each on 8 vCPUs (AMD EPYC).", "r²SCAN+rVV10 search for saddles and their ends in our DFT code, with the learned potential PET-MAD choosing the steps (157 atoms): 1,981 s on 16 vCPUs (AMD EPYC).", "rev-vdW-DF2 single point of a molecule in our DFT code, with a search for lower electronic states, 2 runs (3 to 10 atoms): 11 to 24 s each on 8 vCPUs (AMD EPYC).", "RPBE single point of a molecule in our DFT code, with a search for lower electronic states, 2 runs (3 to 10 atoms): 6 to 13 s each on 8 vCPUs (AMD EPYC).", "HSE06-D3(BJ) single point of a molecule in our DFT code, with a search for lower electronic states, 2 runs (3 to 10 atoms): 12 to 29 s each on 8 vCPUs (AMD EPYC).", "ωB97M-V single point of a molecule in our DFT code, with a search for lower electronic states, 2 runs (3 to 10 atoms): 34 to 72 s each on 8 vCPUs (AMD EPYC).", "rev-vdW-DF2 single point in our DFT code, with a search for lower electronic states (154 atoms): 80 s on 16 vCPUs (AMD EPYC).", "RPBE single point in our DFT code, with a search for lower electronic states (154 atoms): 52 s on 16 vCPUs (AMD EPYC).", "HSE06-D3(BJ) single point in our DFT code, with a search for lower electronic states (154 atoms): 21 s on one H200.", "ωB97M-V single point in our DFT code, with a search for lower electronic states (154 atoms): 39 s on one H200.", "rev-vdW-DF2 single points on 4 structures in our DFT code, with a search for lower electronic states (157 atoms): 307 s on 16 vCPUs (AMD EPYC).", "RPBE single points on 4 structures in our DFT code, with a search for lower electronic states (157 atoms): 231 s on 16 vCPUs (AMD EPYC).", "HSE06-D3(BJ) single points on 4 structures in our DFT code, with a search for lower electronic states (157 atoms): 92 s on one H200.", "ωB97M-V single points on 4 structures in our DFT code, with a search for lower electronic states (157 atoms): 159 s on one H200.", "r²SCAN+rVV10 force constants by finite differences in our DFT code, 5 runs (147 to 157 atoms): 312 to 1,256 s each on 16 vCPUs (AMD EPYC).", "r²SCAN+rVV10 force constants by finite differences in our DFT code, 2 runs (3 to 10 atoms): 35 to 255 s each on 8 vCPUs (AMD EPYC)."]}